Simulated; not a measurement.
{"formula": "Ba3Ag2Ga4", "space_group": "C2/m", "property": "optical response and colour of a metal", "method": {"name": "r²SCAN", "program": "dft", "known_error": "In our tests on 21 metals, its reflectance near 633 nm missed the measured one by 4 percentage points in the median, but by 19 to 28 in copper, TiN and AuAl₂, and in an earlier test by 38 in VN."}, "notes": ["The spectrum is that of independent particles, without local fields or spin–orbit coupling. The free electrons' damping isn't calculated, but taken as 0.1 eV. The transitions between bands are smeared by 0.1 eV, and their lifetimes, which would smooth peaks and dips, are left out.", "A reflectance is a flat surface's at normal incidence, and the colour is that of its mirror reflection in daylight. They and ε are means over polarisations. The film is free-standing and has that mean ε, and the sunlight is AM1.5G. The sphere is far smaller than the wavelength, and a value for a range is a mean over photon energy. The dip is the lowest clear local minimum from 390 to 750 nm, and its place is only rough.", "r²SCAN puts the filled d bands of Ag too high, so any transitions from them begin too low, in a true metal by some tenths of an eV.", "The lowest plasmon is taken as the first energy at which ε₁ rises through zero with an ε₂ under 2, or under 5 if that zero is sharp. The strongest peak of energy loss can lie far higher. Over 8 eV ε₁ often grazes zero, so the plasmon can be many eV wide, and another zero could have counted. Its energy hasn't been tested against measurement."], "structure": {"cell": {"a": 12.536, "b": 4.483, "c": 9.471, "beta": 97.89}, "sites": [["Ba", "2a", 0, 0, 0], ["Ba", "4i", 0.3245, 0, 0.3304], ["Ag", "4i", 0.3929, 0, 0.7262], ["Ga", "4i", 0.0496, 0, 0.3962], ["Ga", "4i", 0.277, 0, 0.9512]], "relaxed_in": "r²SCAN", "starting_structure": "a calculated one from the Alexandria database"}, "values": {"unscreened_plasma_energy_of_free_electrons_eV": 3.01, "least_unscreened_plasma_energy_over_polarisations_eV": 1.39, "polarisation_of_plasmon_and_onset": "in the direction in which the crystal conducts best", "lowest_plasmon_eV": 9.51, "interband_onset_eV": null, "reflectance_percent": {"450 nm": 32, "550 nm": 55, "633 nm": 58, "650 nm": 58}, "permittivity_at_633_nm": {"ε1": -6.0, "ε2": 11}, "dip_in_reflectance": {"wavelength_nm": 480, "reflectance_percent": 29}, "interband_ε2": {"0.5 eV": 58, "0.75 eV": 42, "1 eV": 27, "1.25 eV": 24, "1.5 eV": 17, "2 eV": 9.9, "3 eV": 7.6, "5 eV": 5.3}, "plasmonic_quality_−ε1/ε2_at_633_nm": 0.56, "colour_CIELAB": {"L*": 77, "a*": 0, "b*": 23, "C*": 23}, "sunlight_absorbed_by_an_opaque_piece_percent": 44, "daylight_through_a_10_nm_film_percent": 49, "width_of_hyperbolic_range_eV": 0.0, "absorption_of_a_small_sphere_in_water_um2_per_um3": {"400 to 700 nm": 27, "700 to 1350 nm": 6.5}, "mean_interband_ε2_from_800_to_2500_nm": 31}, "ground_state": {"method": "r²SCAN", "program": "dft", "energy_above_hull_meV_per_atom": 60, "magnetic_order": "none"}, "notes_on_the_results": {"notes": ["The free electrons' plasma energy is 3.01 eV (3.9 along b, 3.2 at 36° from c and 1.4 at 44° from a). The plasmon is given for light polarised in the direction in which the crystal conducts best. With the transitions between bands, the lowest plasmon lies at 9.51 eV, where that polarisation's ε₁ rises through zero and ε₂, with the free electrons' part, is 0.90.", "Up to 8 eV, the mean ε₂ of the transitions between bands has a local peak of 7.7 at 3.1 eV. For light polarised in the direction in which the crystal conducts best, the ε₂ of the transitions between bands is already over 1 at 0.3 eV, the lowest energy that is looked at, so no onset is given. A clear window, in which it stays under 1 just above the plasmon, is looked for only where the plasmon lies under 5 eV.", "At 633 nm, by axis, ε is −9.5 + 7.1i at 34° from c, −9.1 + 15i along b and 0.78 + 9.5i at 42° from a. Depending on the polarisation, the reflectance runs from 40 to 71%, a contrast of 32 points by the unrounded values.", "Between 0.5 and 5 eV, a small sphere of it in water absorbs with its most prominent peak at 2.36 eV, where its cross-section for each volume is 50 μm² per μm³ and ε is −3.2 + 2.6i for the polarisation that absorbs most. By 5 eV that cross-section has risen further, to 81. The sphere's plasmon needs ε₁ near −3.5 and a small ε₂.", "From 0.3 eV, the lowest energy that is looked at, to 4.80 eV, ε₁ is negative for one polarisation and positive for another, and that is the widest of several such stretches. But to count as hyperbolic it has to be larger in size than ε₂ in both, and no such range is 0.05 eV wide. Within that stretch it comes nearest at 0.59 eV, where ε is −33 + 53i along b and 15 + 25i at 48° from a."]}, "run_times": {"this_property": ["r²SCAN single point with independent-particle optics (9 atoms, 240 k-points, 149 bands, k·p interpolation between the k-points): 2.6 min on 4 vCPUs (AMD EPYC)."]}}